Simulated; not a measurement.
{"formula": "Sc6PdP2S3", "space_group": "C2/m", "property": "electric field gradients and quadrupole couplings", "method": {"name": "r²SCAN", "program": "dft", "known_error": "In our tests on 74 crystals, 83 quadrupole couplings of various elements lay typically 10% from the measured ones, and within 25% four times in five, though small ones can be far off."}, "notes": ["The gradients are for atoms at rest. Vzz is the tensor's principal value of largest size. A coupling is the size of eQVzz/h, for the isotope's tabulated quadrupole moment Q (Stone, IAEA, INDC(NDS)-0833, 2021). A site's number counts its element's sites in the structure's order."], "caution": "Some of these results are doubtful; see the notes after them.", "structure": {"cell": {"a": 16.334, "b": 3.709, "c": 7.538, "beta": 104.04}, "sites": [["Sc", "4i", 0.1702, 0, 0.5773], ["Sc", "4i", 0.1705, 0, 0.0902], ["Sc", "4i", 0.4996, 0, 0.7431], ["Pd", "2a", 0, 0, 0], ["P", "4i", 0.3347, 0, 0.6691], ["S", "2c", 0, 0, 0.5], ["S", "4i", 0.333, 0, 0.1681]], "relaxed_in": "r²SCAN", "starting_structure": "a calculated one from the Alexandria database"}, "values": {"sites": {"Sc1": {"Vzz_1e21_V_per_m2": 0.2, "asymmetry": 0.8, "Vzz_axis": "at 66° to its shortest bond (to P)", "isotope": "45Sc", "quadrupole_coupling_size_MHz": 1.09, "highest_NQR_line_MHz": 0.217}, "Sc2": {"Vzz_1e21_V_per_m2": -0.48, "asymmetry": 0.14, "Vzz_axis": "along its bonds to Pd and S", "isotope": "45Sc", "quadrupole_coupling_size_MHz": 2.57, "highest_NQR_line_MHz": 0.549}, "Sc3": {"Vzz_1e21_V_per_m2": 0.56, "asymmetry": 0.98, "isotope": "45Sc", "quadrupole_coupling_size_MHz": 2.97, "highest_NQR_line_MHz": 0.569}, "Pd": {"Vzz_1e21_V_per_m2": null}, "P": {"Vzz_1e21_V_per_m2": -0.27, "asymmetry": 0.95}, "S1": {"Vzz_1e21_V_per_m2": -0.91, "asymmetry": 0.94, "isotope": "33S", "quadrupole_coupling_size_MHz": 1.53, "highest_NQR_line_MHz": 0.872}, "S2": {"Vzz_1e21_V_per_m2": -0.86, "asymmetry": 0.22, "isotope": "33S", "quadrupole_coupling_size_MHz": 1.45, "highest_NQR_line_MHz": 0.731}}}, "ground_state": {"method": "r²SCAN", "program": "dft", "energy_above_hull_meV_per_atom": 75, "magnetic_order": "none"}, "notes_on_the_results": {"notes": ["In 10²¹ V/m², Vzz comes out as −5.06 (asymmetry 0.04) at Pd. That isn't given as a value, since it's what is left of large parts that cancel, on which our codes have disagreed.", "At Sc1, a coarser mesh of k-points changes the gradient by 13%.", "At Sc2, a coarser mesh of k-points changes the gradient by 10%.", "At P, S1 and S2, a coarser mesh of k-points may change the gradient by up to a quarter, or by 0.04 × 10²¹ V/m² where it is small.", "Where the asymmetry is near 1, Vzz's sign and axis say little."]}, "run_times": {"this_property": ["r²SCAN single point with electric field gradients, 2 runs (12 atoms): 10 s (450 k-points) and 20 s (972 k-points) on 16 vCPUs (AMD EPYC)."]}}